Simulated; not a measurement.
{"formula": "LiTa3O8", "space_group": "C2/c", "property": "point defect", "of": {"defect": "interstitial Li"}, "method": {"name": "r²SCAN supercell at one k-point, searched from several starting structures in PBEsol, corrected for its size, and set against HSE06's band edges, with the energies of the states that are stable or nearly so from a larger supercell of 192 atoms", "program": "VASP 6.6.1, with our DFT code for the band edges and the permittivity, and pydefect 0.10.1 for the correction", "known_error": "This sort of defect wasn't checked systematically, but donors' levels deeper than 0.1 eV were 0.4 eV from measured ones on average, and anion vacancies' 0.6 eV; formation energies were 0.5 eV off for Schottky and Frenkel pairs, nearly all in halides, and a like calculation of neutral oxygen vacancies was 0.8 eV off; those tests had no larger supercell."}, "notes": ["Charges from +1 to −1 were calculated, in a supercell of 96 atoms whose images lie 10.1 Å apart. There, at one mean-value k-point, away from Γ, VASP relaxed 25 defect structures with PBEsol, and then, with r²SCAN, the best at each charge that the defect held. A relaxation stops, often at its first step in the second functional, once it is predicted to gain under 4 meV more in the first or 8 meV in the second, and that gain is counted. One that runs out of steps may have up to 50 meV left. The size correction (after Kumagai and Oba) uses a static permittivity of 24 to 30 by axis.", "Only its likeliest places were calculated, so a lower one may have been missed. Only the nearest neighbours are listed, so longer bonds may be left out. In such a compound of Ta, HSE06's gap may be too wide as well as too narrow, and the levels' depths err with it. The edges' error also passes into the formation energies of charged states, and of those with a shallow or localised carrier.", "The remaining notes are on the crystal's structure and ground state.", "In a wide-gap oxide of Ti, V, Nb, Ta, Mo or W, the gap in r²SCAN is typically 0 to 15% below the measured edge of absorption, by our tests."], "caution": "Some of these results are doubtful; see the notes after them.", "values": {"host_band_gap_eV": 4.94, "stable_charges": [1, 0], "further_charges_may_be_stable": true, "transition_levels": [{"charges": "+1/0", "above_valence_band_eV": null, "below_conduction_band_eV": null}], "formation_energy_with_fermi_level_at_valence_band_top_eV": {"+1": -3.42, "0": null}, "formation_energy_with_fermi_level_in_mid_gap_eV": -0.95, "growth_for_these_energies": {"favours_the_defect": "most", "chemical_potentials_from_elements_at_0_K_eV": {"Li": -1.76}, "in_equilibrium_with": ["solid LiTaO₃ from the Materials Project", "solid LiTa₄O₈ (structure by analogy)"]}, "opposite_growth": {"chemical_potentials_from_elements_at_0_K_eV": {"Li": -3.48}, "in_equilibrium_with": ["O₂ gas at 1000 K and 1 bar", "solid Ta₂O₅ (structure by analogy)"], "adds_to_formation_energy_eV": 1.72}, "unpaired_electrons": {"+1": 0, "0": 1}}, "structure": {"cell": {"a": 9.429, "b": 11.565, "c": 5.045, "beta": 90.95}, "sites": [["Li", "4e", 0, 0.1571, 0.25], ["Ta", "4e", 0, 0.6692, 0.25], ["Ta", "8f", 0.2406, 0.0868, 0.7463], ["O", "8f", 0.1167, 0.197, 0.6048], ["O", "8f", 0.1166, 0.3219, 0.0754], ["O", "8f", 0.1325, 0.4365, 0.5817], ["O", "8f", 0.1461, 0.0491, 0.0639]], "relaxed_in": "r²SCAN", "starting_structure": "a calculated one from the Materials Project"}, "ground_state": {"method": "r²SCAN", "program": "our DFT code", "energy_above_hull_meV_per_atom": 0, "magnetic_order": "none"}, "notes_on_the_results": {"notes": ["Aligned by the mean electrostatic potential, HSE06's valence-band top lies 0.70 eV below r²SCAN's, and its conduction-band bottom 0.33 eV above r²SCAN's, whose gap is 3.91 eV with the supercell's settings. These values leave out spin–orbit coupling, which narrows the ground state's gap by 0.03 eV. Unless it is said below, a deep level stays put while those edges move, so its depth changes by that edge's shift.", "With r²SCAN, VASP also relaxed the states that are stable or nearly so in a larger supercell, of 192 atoms whose images lie 13.7 Å apart, and corrected them likewise. That changed their energies by 0.00 eV at +1 and +0.05 eV at 0 with the electron trapped. The results include those changes, while the structures, the relaxation that follows a capture and any other state's energy are the first cell's. Counting from the valence-band top, the first cell alone gave (+1/0) at 4.65 eV. Not all of that is settled.", "It isn't known whether the defect can turn negative.", "At a charge of +1, it has 6 O at 1.94 to 2.23 Å. At a charge of 0 the defect has the localised electron. 51% of its orbital is on one Ta, with 15% in all on two more Ta, up to 5.6 Å away. The first Ta's 6 bonds to O, of 1.93 to 2.08 Å, lengthen by between 0.00 and 0.05 Å.", "From its element at 0 K, whatever else that would form, it costs 1.76 eV less.", "The following capture's numbers are only for information, and aren't settled, since the energy of one of its two charges isn't. At a charge of 0 the defect can capture a hole from the valence-band top, which frees 4.70 eV. The atoms then move, by 1.0 amu^½ Å in mass-weighted distance, and give 0.59 eV to phonons, so the emission peaks at 4.10 eV. Of that relaxation, 0.29 eV is the correction for the cell's size, mostly for the ions' polarisation beyond it. The motion and its forces are only those within the cell. By the forces that set off that motion, the phonons' mean energy is 94 meV, and so the Huang–Rhys factor is 6.3. That makes the band 0.56 eV wide at half its height in the cold, and 0.57 eV at 300 K. The two states' parabolas cross 7.1 eV up, which is the classical barrier to capture without light. Any error in HSE06's gap passes into these energies.", "At a charge of 0 the electron is loosely trapped. In our tests such ones came out up to 1.1 eV deeper than in HSE06, so that charge's energy and levels aren't settled.", "These numbers aren't settled, and are only for information. With the Fermi level at the valence-band top, the formation energy came out at 1.28 eV at a charge of 0. A localised carrier's energy is from an orbital of the distorted cell without it, and moves with its band edge from r²SCAN to HSE06. Counted from the valence-band top, the runs put the level (+1/0) at 4.70 eV.", "O₂ is taken as no richer than at 1000 K and 1 bar, and all else is at 0 K. With the Fermi level less than 3.42 eV above the valence-band top its energy is below zero, so it would form until it had pushed the Fermi level back."]}, "run_times": {"this_property": ["Our DFT code, r²SCAN single point (24 atoms, 36 k-points): 7 s on 4 vCPUs (AMD EPYC 9R45).", "Our DFT code, HSE06 single point with band energies (24 atoms, 24 k-points, bands at 6 k-points): 64 s on 16 vCPUs (AMD EPYC).", "Our DFT code, r²SCAN single point with band energies (24 atoms, 90 k-points, bands at 4 k-points): 7 s on 16 vCPUs (AMD EPYC).", "Our DFT code, r²SCAN DFPT Γ-point phonons, permittivity and Born charges with their ground state (24 atoms, 36 k-points, further k-points of its own for the field's response): 52 s on 16 vCPUs (AMD EPYC).", "pydefect, finite-size charge corrections, 33 runs: 2 to 8 s each on 4 vCPUs, summing to 84 s.", "Its runs, timed or not, include those on the perfect crystal, and any on an element, but not those behind its hull of competing phases."]}}